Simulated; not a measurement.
{"formula": "Ta3AlC2", "space_group": "P6_3/mmc", "property": "core-level shift in X-ray photoemission", "of": {"line": "Al 2p", "reference": "aluminium, in space group 225"}, "method": {"name": "r²SCAN without spin–orbit coupling, with a core electron lifted to the Fermi level on one atom in a supercell of 108 atoms, and the valence electrons relaxed (ΔSCF). Our own script subtracts the reference crystal's result", "program": "VASP 6.6.1", "known_error": "In our tests on 43 lines of metals it missed the measured shifts by 0.3 eV on average, and Pd's and Pt's in intermetallics were about 0.6 too high."}, "notes": ["A positive shift is a higher binding energy than the reference's. The initial-state part is from the level's depth in the ground state, and the screening part is positive where the hole is screened less well than in the reference. Satellites, vibrations and surfaces are left out.", "The level's depth is from the crystal's own cell, and the screening part from two runs of the supercell with the same settings, with the hole and without. There the hole's atom is a species of its own, and the others may have softer PAW files.", "The reference was calculated at its measured structure."], "structure": {"cell": {"a": 3.088, "c": 19.189}, "sites": [["Ta", "2a", 0, 0, 0], ["Ta", "4f", "1/3", "2/3", 0.1342], ["Al", "2b", 0, 0, 0.25], ["C", "4f", "1/3", "2/3", 0.5682]], "relaxed_in": "r²SCAN", "starting_structure": "a measured one from the Crystallography Open Database"}, "values": {"binding_energy_from_the_fermi_level_eV": 72.52, "binding_energy_shift_eV": -0.18, "initial_state_part_eV": -0.52, "screening_part_eV": 0.34, "counted_from": "the Fermi level", "reference_counted_from": "the Fermi level"}, "ground_state": {"method": "r²SCAN", "program": "our DFT code", "energy_above_hull_meV_per_atom": 0, "magnetic_order": "none"}, "run_times": {"this_property": ["VASP, r²SCAN ground state with its core levels, 2 runs: 12 s (1 atom, 23×23×23 k-mesh) and 1.8 min (12 atoms, 768 k-points) on 16 vCPUs (AMD EPYC).", "VASP, r²SCAN ΔSCF core-level binding energy from a ground state and a core-hole run, 2 runs: 77 s (27 atoms, 4×4×4 k-mesh) and 41 min (108 atoms, 32 k-points) on 16 vCPUs (AMD EPYC).", "Together these used 12 vCPU-hours.", "Its runs, timed or not, include those on its reference."]}}